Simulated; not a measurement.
{"formula": "C4H18B10N2", "space_group": "C2/c", "property": "Bader charges", "method": {"name": "r²SCAN+rVV10, with Bader's analysis of the density", "program": "our DFT code", "known_error": "In our tests on over 100 crystals, our DFT code's and VASP's mean charges of an element differed by 0.01 e in the median, and by about 0.3 e at most, in perchlorates, where our DFT code's match a calculation with all the electrons."}, "notes": ["Sites are numbered by element in the order of the structure's list, and are given only where an element's atoms differ by 0.05 e or more.", "A Bader charge is not an oxidation state: in a salt it's usually smaller, and in an alloy it also counts how the atoms share the space.", "Our own script averages the atoms' charges, and gives any maximum of the density on a bond between two like atoms of a non-metal or metalloid to those atoms.", "The remaining notes are on the crystal's structure and ground state.", "In a crystal of molecules, the gap in r²SCAN+rVV10 was typically 35 to 45% narrower than by G₀W₀ in our tests."], "values": {"mean_charges_e": {"C": 0.53, "H": -0.36, "B": 0.76, "N": -1.6}, "charges_of_unlike_sites_e": {"C1": 1.0, "C2": 0.07, "H1": -0.56, "H2": -0.62, "H3": -0.62, "H4": -0.65, "H5": -0.6, "H6": 0.15, "H7": -0.63, "H8": 0.14, "H9": 0.11, "B1": 0.87, "B2": 0.56, "B3": 0.59, "B4": 0.95, "B5": 0.86}, "mean_basin_volumes_Å3": {"C": 9.9, "H": 8.4, "B": 6.0, "N": 16.7}}, "structure": {"cell": {"a": 15.005, "b": 10.859, "c": 7.677, "beta": 112.27}, "sites": [["C", "8f", 0.2041, 0.097, 0.3178], ["C", "8f", 0.2271, 0.4194, 0.4943], ["H", "8f", 0.0511, 0.0385, 0.8922], ["H", "8f", 0.0595, 0.2192, 0.4282], ["H", "8f", 0.0785, 0.4409, 0.6775], ["H", "8f", 0.0819, 0.1285, 0.6761], ["H", "8f", 0.1171, 0.3464, 0.073], ["H", "8f", 0.1606, 0.3705, 0.4781], ["H", "8f", 0.2068, 0.219, 0.8308], ["H", "8f", 0.2102, 0.4828, 0.9676], ["H", "8f", 0.2435, 0.1161, 0.6061], ["B", "8f", 0.0336, 0.2155, 0.5572], ["B", "8f", 0.0485, 0.3447, 0.7067], ["B", "8f", 0.0674, 0.2929, 0.9346], ["B", "8f", 0.0799, 0.1344, 0.9698], ["B", "8f", 0.123, 0.215, 0.8024], ["N", "8f", 0.1499, 0.1116, 0.1665]], "relaxed_in": "r²SCAN+rVV10", "starting_structure": "a measured one from the Crystallography Open Database"}, "ground_state": {"method": "r²SCAN+rVV10", "program": "our DFT code", "energy_above_hull_meV_per_atom": 253, "magnetic_order": "none"}, "run_times": {"this_property": ["Our DFT code, r²SCAN+rVV10 single point with Bader charges (68 atoms, 75 k-points): 35 s on 16 vCPUs (AMD EPYC)."]}}